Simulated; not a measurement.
{"formula": "Fr3LaBi2O6", "space_group": "P-3m1", "property": "spin–orbit splittings at the band edges", "method": {"name": "r²SCAN with spin–orbit coupling", "program": "dft", "known_error": "In our tests on 11 semiconductors with no atom heavier than tellurium, r²SCAN's split-off energies were typically 5% under the measured ones (in Carrier and Wei, arXiv:cond-mat/0403409), while its gaps are usually too narrow, and its spin splittings have had only one test against measurement (Sakano et al., arXiv:1205.3005)."}, "notes": ["The bands, and so the gap, were made self-consistent with spin–orbit coupling, with no atom moved.", "The crystal has an inversion, which with time reversal keeps every level twofold, so no band's spins are split.", "The remaining notes are on the crystal's structure and ground state.", "Nearly all the compounds of Fr from which the hull is built are copies of like elements' compounds, so a missing competing phase is likelier than usual.", "Without spin–orbit coupling, a wide gap in r²SCAN+rVV10 of an oxide of Bi is typically within about 10% of the measured edge of absorption.", "With spin–orbit coupling a gap in r²SCAN+rVV10 is usually too narrow, so it needn't be nearer the real one than the gap without."], "structure": {"cell": {"a": 6.519, "c": 7.953}, "sites": [["Fr", "1a", 0, 0, 0], ["Fr", "2d", "1/3", "2/3", 0.3381], ["La", "1b", 0, 0, 0.5], ["Bi", "2d", "1/3", "2/3", 0.8026], ["O", "6i", 0.1741, 0.8259, 0.6779]], "relaxed_in": "r²SCAN+rVV10", "starting_structure": "a guess, made by putting other elements into another crystal's structure, with its cell estimated from like compounds, by learned potentials and a fit to DFT's volumes"}, "values": {"r²SCAN_gap_without_the_coupling_eV": 3.25, "r²SCAN_gap_with_the_coupling_eV": 3.1, "valence_top_at": "L", "conduction_bottom_at": "Γ", "valence_spin_splitting_meV": 0, "valence_spin_splitting_coefficient_α_eV_Å": 0, "conduction_spin_splitting_meV": 0, "conduction_spin_splitting_coefficient_α_eV_Å": 0}, "ground_state": {"method": "r²SCAN+rVV10", "program": "dft", "energy_above_hull_meV_per_atom": 0, "magnetic_order": "none"}, "notes_on_the_results": {"notes": ["Without the coupling, neither edge is a threefold level that lies clear of the other bands, so no split-off energy is given."]}, "run_times": {"this_property": ["r²SCAN single point, 2 runs (12 atoms): 23 s (36 k-points) and 25 s (144 k-points) on 4 vCPUs (Intel Xeon).", "r²SCAN single point with band energies, 2 runs (12 atoms, 36 k-points): 39 s (bands at 38 k-points) and 40 s (bands at 55 k-points) on 4 vCPUs (Intel Xeon).", "r²SCAN single point with band energies (12 atoms, 36 k-points, bands at 82 k-points): 20 s on 16 vCPUs (Intel Xeon).", "r²SCAN+SOC single point with band energies (12 atoms, 36 k-points, with a search for the band edges over many further k-points): 5.7 min on 16 vCPUs (Intel Xeon).", "Together these used 1.8 vCPU-hours."]}}